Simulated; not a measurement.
{"formula": "VAl3", "space_group": "I4/mmm", "property": "relaxed structure and ground state", "method": {"name": "PBEsol", "program": "VASP 6.6.1", "in_general": "The crystal is relaxed with density functional theory in VASP, a plane-wave PAW code, using PBEsol, a GGA functional, with spin. DFT starts from a learned potential's guess (PET-MAD or PET-OMat) where that lies near the starting structure, and from the starting structure too where the guess goes far. A few collinear magnetic orders are tried wherever a moment survives, and the relaxation keeps the starting symmetry unless such an order lowers it. All this is at 0 K, for perfectly ordered crystals, without zero-point energy, spin–orbit coupling, a Hubbard U or long-range dispersion forces. VASP gives the energies, forces and stresses, and our own optimiser moves the atoms and the cell, with the stress corrected for the finite cutoff."}, "structure": {"cell": {"a": 3.74, "c": 8.249}, "sites": [["V", "2a", 0, 0, 0], ["Al", "2b", 0, 0, 0.5], ["Al", "4d", 0, 0.5, 0.25]], "relaxed_in": "PBEsol", "starting_structure": "a calculated one from the Materials Project", "before_relaxation": {"space_group": "I4/mmm", "cell": {"a": 3.741, "c": 8.238}, "sites": [["V", "2a", 0, 0, 0], ["Al", "2b", 0, 0, 0.5], ["Al", "4d", 0, 0.5, 0.25]]}}, "values": {"volume_Å3_per_atom": 14.42, "density_g_per_cm3": 3.8, "formation_energy_eV_per_atom": -0.281, "band_gap_eV": 0.0, "magnetic_order": "none"}, "notes_on_the_results": {"notes": ["Relaxed VAl₃: space group I4/mmm, 4 atoms in the primitive cell, 14.42 Å³ per atom, 3.80 g/cm³", "Neighbours: V has 12 Al (4 at 2.64 and 8 at 2.78 Å) [cuboctahedron]. Al1 has 4 V at 2.64 Å and 8 Al at 2.78 Å [cuboctahedron]. Al2 has 8 Al (4 at 2.64 and 4 at 2.78 Å) and 4 V at 2.78 Å [cuboctahedron]. The shortest V–V distance is 3.74 Å.", "Formation energy: −0.281 eV per atom, from bcc V (space group Im-3m) and fcc Al (space group Fm-3m).", "Magnetism: no moments. No lower state came from starting with parallel spins.", "Band gap (PBEsol): none, as the valence and conduction bands overlap, by at least 0.17 eV. The density of states at the Fermi level, averaged over about 0.1 eV, is 0.21 per eV per atom."]}, "run_times": {"this_calculation": ["VASP, PBEsol single point, 3 runs (4 atoms, light settings): from 5 s (400 k-points) to 13 s (75 k-points, spin-polarised) on 16 vCPUs (AMD EPYC), summing to 28 s.", "The learned potential PET-OMat, finite-difference Hessian to precondition DFT's relaxation, 3 runs (4 atoms): 13 s each on 4 vCPUs (AMD EPYC), summing to 39 s.", "VASP, PBEsol relaxation, 3 runs (4 atoms, 3 steps): from 19 s (144 k-points) to 48 s (2,025 k-points) on 16 vCPUs, summing to 1.8 min.", "VASP, PBEsol single point with band energies (4 atoms, 864 k-points, bands at 792 k-points): 63 s on 16 vCPUs (AMD EPYC).", "Together these used 56 vCPU-minutes."]}}